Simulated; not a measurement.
{"formula": "Rb3K2InCl6", "space_group": "C2/m", "property": "effective masses", "method": {"name": "r²SCAN+rVV10 without spin–orbit coupling or phonons, as the bare bands' conductivity masses, averaged over each edge's carriers at 300 K", "program": "The DFT code and BoltzTraP2 26.3.1", "known_error": "We have no test on bands as narrow as its holes', whose masses depend strongly on the functional, and whose real carriers often hop as small polarons, while in our tests the electrons' masses of 12 semiconductors were 8% off HSE06's."}, "notes": ["A carrier's mass is the harmonic mean over directions.", "The distance to the next band is the least at one k-point, among the states within 0.1 eV of the edge.", "Values are capped at 50 mₑ. A heavier mass is only rough, and the interpolation's noise can make it far too light.", "Coordinates of k are in the reciprocal axes of the conventional cell.", "The remaining notes are on the crystal's structure and ground state.", "The gap of a halide in r²SCAN+rVV10 is typically 25 to 35% too narrow, by our tests."], "values": {"electron_mass_mₑ": 0.86, "electron_masses_by_direction_mₑ": {"along b": 0.49, "along c": 0.73, "normal to the bc plane": 16}, "electron_density_of_states_mass_mₑ": 1.3, "effective_density_of_conduction_states_at_300_K_per_cm3": 3.9e+19, "conduction_bottom_at": "zone-boundary point k = (1, 0, −0.5)", "distance_to_the_next_conduction_band_eV": 0.48, "hole_mass_mₑ": 6.8, "hole_masses_by_direction_mₑ": {"along b": 3.9, "along c": 5.8, "normal to the bc plane": "over 50"}, "hole_density_of_states_mass_mₑ": 6.8, "effective_density_of_valence_states_at_300_K_per_cm3": 4.4e+20, "valence_top_at": "zone-boundary point k = (0.5, 0.5, −0.5)", "distance_to_the_next_valence_band_eV": 1.71}, "structure": {"cell": {"a": 19.704, "b": 4.529, "c": 9.066, "beta": 102.84}, "sites": [["Rb", "2a", 0, 0, 0], ["Rb", "4i", 0.3355, 0, 0.6645], ["K", "4i", 0.3323, 0, 0.1643], ["In", "2c", 0, 0, 0.5], ["Cl", "4i", 0.166, 0, 0.5947], ["Cl", "4i", 0.1692, 0, 0.078], ["Cl", "4i", 0.4952, 0, 0.2517]], "relaxed_in": "r²SCAN+rVV10", "starting_structure": "a calculated one from the Alexandria database"}, "ground_state": {"method": "r²SCAN+rVV10", "program": "dft", "energy_above_hull_meV_per_atom": 39, "magnetic_order": "none"}, "notes_on_the_results": {"notes": ["Holes, whose edge lies at the zone-boundary point k = (0.5, 0.5, −0.5): 3.92 mₑ along b, 5.76 along c and 97 normal to the bc plane, with a harmonic mean of 6.83. Their density-of-states mass, with all bands and valleys, is 6.79 mₑ. At the edge's own wavevector, the next band lies 1.90 eV lower. Among the states within 0.1 eV of the edge, that vertical distance falls to about 1.71 eV."]}, "run_times": {"this_property": ["r²SCAN+rVV10 single point with band energies, 5 runs (12 atoms, 24 k-points): from 7 s (bands at 50 k-points) to 18 s (bands at 320 k-points) on 16 vCPUs, summing to 58 s.", "r²SCAN+rVV10 single point with band energies (12 atoms, 24 k-points, bands at 1 k-point): 6 s on 4 vCPUs (Intel Xeon).", "BoltzTraP2, band interpolation and Boltzmann transport (12 atoms, 2 bands, 497 irreducible k-points): 3 s on 4 vCPUs (AMD EPYC).", "Together these used 16 vCPU-minutes."]}}